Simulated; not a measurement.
{"formula": "La2Mg3Co2", "space_group": "C2/m", "property": "orbital make-up of the electronic states", "method": {"name": "r²SCAN, with Löwdin's projections of the states", "program": "our DFT code", "known_error": "In our tests on 61 crystals, our DFT code and VASP agreed within 0.05 eV on a centre and 1 point on a share nine times in ten, but another choice of orbitals often changes a share by 10 to 60% of itself, and typically moves a centre by 0.1 eV, or by 0.3 for an early metal's d and 0.7 for a metal's p."}, "notes": ["Our DFT code projects the states on free atoms' orbitals, made orthogonal by Löwdin's method, and our own script averages over energy, so counts and shares are approximate.", "A shell's centre is the mean energy of the middle 80% of its filled states, over all its element's atoms, and its marks are the means around their 10% and 90% points. Its count includes its share of the bonds, so a formally empty shell has one too.", "Energies are from the Fermi level, and states are counted down to −12 eV, or −17 for La 5d. A shell may have gaps between its marks, so its centre is a mean and needn't be a level. Weight in a distant band can pull a mark far out, and the centre too.", "Densities of states are of both spins, and are converged to about 5%, except beside narrow peaks and in dips. Those at the Fermi level are averaged over about 0.1 eV, so beside a steep edge they take in its tail.", "The rest of the states lies in shells that aren't named, such as most elements' outer s, or in no orbital, as between the atoms. Most metals' empty p shells aren't projected on, so their neighbours' counts and shares take in part of that weight.", "The d shell of La is wide enough to take in part of the neighbours' states, so its weight in the filled states and at the Fermi level can be too high.", "The f shell of La is empty in the free atom, so its count is mixed in from other states, and its weight in the filled states and at the Fermi level depends much on the projection.", "The remaining notes are on the crystal's structure and ground state.", "r²SCAN puts the magnetic metals Cr, Fe and Co too low in energy beside many of their compounds, so one that has been made can seem unstable, most of all where that element is among its competing phases.", "r²SCAN can give a metal moments that are too large, or that the real one lacks, and can choose the wrong order."], "values": {"filled_shells": {"La 5d": {"electrons_per_atom": 2.7, "centre_eV": -1.8, "lower_mark_eV": -3.7, "upper_mark_eV": -0.4}, "La 4f": {"electrons_per_atom": 0.2, "centre_eV": -1.24, "lower_mark_eV": -2.8, "upper_mark_eV": -0.2}, "Co 3d": {"electrons_per_atom": 7.9, "centre_eV": -2.04, "lower_mark_eV": -3.4, "upper_mark_eV": -0.8}}, "states_at_the_fermi_level_per_eV_per_atom": 0.53, "mean_states_per_eV_per_atom_in_ranges_from_the_fermi_level": {"−1.5 to 0 eV": 0.89, "−0.3 to 0 eV": 0.6, "0 to 0.3 eV": 0.65, "0 to 1.5 eV": 0.92}, "shares_at_the_fermi_level_percent": {"La 5d": 34, "Co 3d": 26, "La 4f": 4, "the rest": 35}, "states_at_the_fermi_level_per_eV_per_atom_of_its_element": {"La 5d": 0.64, "La 4f": 0.072, "Co 3d": 0.49}}, "structure": {"cell": {"a": 10.419, "b": 4.33, "c": 7.346, "beta": 97.01}, "sites": [["La", "4i", 0.3689, 0, 0.6396], ["Mg", "2a", 0, 0, 0], ["Mg", "4i", 0.3278, 0, 0.1381], ["Co", "4i", 0.0661, 0, 0.6307]], "relaxed_in": "r²SCAN", "starting_structure": "a calculated one from the Alexandria database"}, "ground_state": {"method": "r²SCAN", "program": "our DFT code", "energy_above_hull_meV_per_atom": 109, "magnetic_order": "antiferromagnetic"}, "notes_on_the_results": {"notes": ["Within 1.5 eV of the Fermi level the density of states, per eV and atom and averaged over about 0.1 eV, is highest (1.17) at −1.00 eV. Within 1.5 eV of the Fermi level it is lowest (0.53) at the Fermi level."]}, "run_times": {"this_property": ["Our DFT code, r²SCAN single point with density of states (14 atoms, 175 k-points, 972-point k-mesh for the density of states, spin-polarised): 24 min on 16 vCPUs (AMD EPYC)."]}}